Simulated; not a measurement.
{"formula": "Ag3BiSe4", "space_group": "I-42m", "property": "phonon-limited electrical resistivity", "method": {"name": "Harmonic phonons and their coupling to the electrons by linear response in PBEsol, with spin–orbit coupling, and then the Boltzmann equation, whose result our own script scales to the converged plasma energy", "program": "dft", "known_error": "In our tests on 16 heavy metals it gave 0.6 to 1.3 times the measured resistivities, and typically 0.85 times."}, "notes": ["The mesh of phonons stands for a supercell 12 Å wide. The electrons' smearing of 0.4 eV, with which the phonons were calculated, can hide a weak charge-density wave. For the sums over the Fermi surface, the phonons and their coupling were interpolated onto a much denser mesh.", "The resistivity that is given without an axis is the inverse of the conductivity's mean over directions, the mean free path is a mean too, and the plasma energy a root mean square.", "In our tests on 19 superconductors, which were without spin–orbit coupling, λ in PBEsol missed the value inferred from experiment by a factor of 1.4 on average.", "It's in PBEsol since we don't run r²SCAN's linear response with spin–orbit coupling."], "caution": "Some of these results are doubtful; see the notes after them.", "structure": {"cell": {"a": 6.072, "c": 12.057}, "sites": [["Ag", "2a", 0, 0, 0], ["Ag", "4d", 0, 0.5, 0.25], ["Bi", "2b", 0, 0, 0.5], ["Se", "8i", 0.2429, 0.2429, 0.1294]], "relaxed_in": "r²SCAN+rVV10", "starting_structure": "a calculated one from the Alexandria database"}, "values": {"resistivity_300K_microohm_cm": 120, "resistivity_by_axis_300K_microohm_cm": {"a": 110, "c": 160}, "resistivity_rise_300K_percent_per_K": 0.34, "resistivity_77K_microohm_cm": 28, "resistivity_of_8nm_wire_along_best_of_three_axes_300K_microohm_cm": 140, "current_weighted_mean_free_path_300K_nm": 2.7, "drude_lifetime_300K_fs": 7.1, "electronic_thermal_conductivity_by_wiedemann_franz_300K_W_per_m_K": 5.9, "plasma_energy_eV": 2.4, "plasma_energy_by_axis_eV": {"a": 2.5, "c": 2.1}, "root_mean_square_fermi_speed_1e6_m_per_s": 0.34, "states_of_both_spins_at_fermi_level_per_eV_per_atom": 0.5, "electron_phonon_coupling_lambda": 0.6, "transport_electron_phonon_coupling": 0.58, "phonon_energy_below_which_half_of_the_transport_coupling_lies_meV": 4.3, "phonon_energy_below_which_half_of_the_resistivity_at_77K_lies_meV": 3.9}, "ground_state": {"method": "r²SCAN+rVV10", "program": "dft", "energy_above_hull_meV_per_atom": 148, "magnetic_order": "none"}, "notes_on_the_results": {"notes": ["The values aren't for the structure given, but for the one to which it relaxes again in PBEsol without dispersion forces or spin–orbit coupling, where its volume is 1.7% smaller.", "In μΩ cm, the resistivity is 1207 times the transport coupling, λ_tr, over the square of the plasma energy in eV, times 0.99 for how fully 300 K excites the phonons, and times 1.00 for the rest: the current favours the states that scatter least, and the bands change within kT of the Fermi level. The rise with temperature and the value at 77 K are by Ziman's formula, which at 77 K lay 10 to 80% above the full Boltzmann equation in our tests.", "The mean free path is so short that a real crystal's resistivity would begin to saturate, below the value given. The wire is a square one along a, the best of three directions at right angles, whose walls scatter every electron diffusely. Wires in other directions may differ: in our two tests on cubic metals, they gave up to 7% more in NiAl, and about twice as much in ReO₃.", "The mean free path isn't scaled to the converged plasma energy, and its convergence with the mesh for the Fermi surface wasn't checked. With an eighth of the points on the mesh for the Fermi surface, the resistivity comes out 1% higher, and the wire's differs by 1%. The full mesh's density of states is within 3% of the converged one. The phonons' own mesh wasn't refined. The phonons were calculated directly at none of the wavevectors that would double the primitive cell, so an instability there could be missed.", "The remaining notes are on the crystal's structure and ground state.", "Another structure of this formula, one from Alexandria in space group C2/m, lies 121 meV per atom below the crystal."]}, "run_times": {"this_property": ["PBEsol single point, 2 runs (8 atoms): 10 s (75 k-points) and 19 s (432 k-points) on 4 vCPUs (Intel Xeon).", "PBEsol relaxation (8 atoms, 200 k-points, 5 steps): 28 s on 4 vCPUs (Intel Xeon).", "PBEsol+SOC DFPT electron–phonon coupling with its ground state, Boltzmann resistivity and Eliashberg equations (8 atoms, 243 k-points, 9-point q-mesh, 4,608-point fine k- and q-mesh): 1.8 h on 60 vCPUs (Intel Xeon).", "Together these used 105 vCPU-hours."]}}